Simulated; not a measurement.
{"step": "CHNH* → CNH* + H*", "face": "NiSi(010)", "about": "Part of a network of reactions for the thermal atomic layer deposition of NiSi on itself. The slab was cut from the crystal at rev-vdW-DF2's lattice (a = 5.156, b = 3.364, c = 5.600 Å), and is 6.7 Å thick, with its lowest 40% of atoms held and Ni and Si outermost. In rev-vdW-DF2 its surface energy is 16% above that of the lowest face that was tried, (111), at chemical potentials midway between those of the film's equilibria with its two neighbouring solids. In rev-vdW-DF2's tests of this slab with Cl, CO and an adatom, a finer k-mesh than the energies' moved an energy of adsorption by up to 0.01 eV (0.9%), a wider cell (where the site was the same) by 0.05 eV (3.9%), and more held layers by 0.03 eV (2.3%), where the percentages are of those energies' mean size. Large adsorbates in the wide cell also shift the top atoms sideways, by up to 0.5 Å, which those tests don't cover. ", "method": "Plane-wave PAW DFT in our DFT code. rev-vdW-DF2 made the structures and vibrations, from starts that learned potentials proposed, and r²SCAN+rVV10, optB88-vdW and RPBE are single points on those structures. optB88-vdW is close kin to rev-vdW-DF2, so their agreement shows little, and RPBE has no dispersion, so it binds large fragments too weakly. A star marks what is adsorbed. Each fragment is alone in its cell on a clean face, where a film that grows is crowded and rough. Energies are electronic, with no zero-point energy unless they say so. The slab is Ni40Si40, with its lowest 32 atoms held, in a cell of 1.16 nm² by 22.5 Å, with a dipole correction. Its k-mesh is 2×2 shifted for structures and 3×3 shifted for energies, which are extrapolated from a Gaussian smearing of 0.2 eV. Each energy had a search for lower electronic states. rev-vdW-DF2's also tested for a magnet, and the other methods have spin only where it found one. Wavenumbers are with the slab held still, so by the reduced mass the stretch of a bond to one of its atoms is too low, by up to about half where that atom is much the lighter. Reactants and products are each at their lowest found, and apart, from runs that aren't among those timed here. Atoms count as bonded within 1.22 times the sum of their covalent radii plus 0.1 Å, and hollows of different stacking aren't told apart.", "search": "The learned potential PET-MAD began 18 scans and 40 guesses with the bonds half made, and refined the lowest, which it also tried at 24 other places. Another learned potential climbed from 32 copies of the lowest tops. DFT tried 3 of the lowest paths, and a lower one may exist. Moves between sites and conformers are taken to be faster than the step. One calculator jumped between all these structures, which is the likely cause of any warning on its trajectory's energy.", "known_errors": ["Against 15 barriers of small molecules on Ru, Rh, Ir and NiAl, derived from measurements (three are those of functionals that match molecular beams, one of them RPBE), the mean absolute error was 0.41 eV (46% of the mean size) in rev-vdW-DF2, 0.50 (55%) in r²SCAN+rVV10, 0.35 (39%) in optB88-vdW and 0.16 (18%) in RPBE. On average rev-vdW-DF2 put the 7 from the gas 0.56 eV (77%) too low, the 5 splittings on the surface 0.29 eV (31%) too low and the 3 recombinations 0.28 eV (22%) too high. In rev-vdW-DF2, 29 differences between them of over 0.2 eV (0.87 on average) were 58% off, and 86% had the right sign. So rev-vdW-DF2 missed our pass mark (0.2 eV and 25%, with differences under 50% off and 85% right in sign). RPBE met it. Trends between faces are barely tested. No measured case had a halogen, a precursor or a large ligand, or was on Mo or a silicide.", "A random 162 steps were searched again on PET-MAD alone, about three times as hard and from another seed. In rev-vdW-DF2 its top was over 0.1 eV lower (about 14% of a typical barrier) in 24, and that much higher in 11. Only 10 of the lower ones were converged saddles that lead to the products, and those were at most 0.5 eV lower.", "As a test of the program alone, VASP made r²SCAN+rVV10 single points on the same structures for 1099 steps of smaller fragments without spin. Its barriers differed from our DFT code's by a mean 0.004 eV (0.6% of their mean size), and by at most 0.03."], "outcome": "The top is a saddle that was converged on DFT's forces, with a negative curvature along its mode. DFT relaxations from its two sides gave the structures before and after it. Those could stop at 0.05 eV/Å, so either may be a shelf and no true minimum.", "top_above_the_reactants_eV": {"rev-vdW-DF2": 1.28, "r²SCAN+rVV10": 1.32, "optB88-vdW": 1.37, "RPBE": 1.35, "range": "0.09 eV, 7% of their mean size (0.09 eV without RPBE)"}, "reaction_energy_eV": {"rev-vdW-DF2": 0.6, "r²SCAN+rVV10": 0.53, "optB88-vdW": 0.59, "RPBE": 0.61, "range": "0.08 eV, 14% of their mean size (0.07 eV without RPBE)", "signs": "agree"}, "rates": {"about": "By transition-state theory, at kT/h over the highest in free energy of the top and the two sides, with no tunnelling, diffusion or count of equivalent paths. Where two fragments meet, a constant is per site, and is to be multiplied by both coverages. The adsorbate's atoms vibrate harmonically on a rigid slab, with imaginary modes and those under 50 cm⁻¹ raised to that, which understates the entropy of what is loosely bound.", "°C": [200, 300, 400], "forward": {"rev-vdW-DF2_zero_point_change_to_the_top_eV": -0.17, "rev-vdW-DF2_prefactor_over_the_top_at_300_°C_per_s": "6.0e+12", "log10_rate_constant_per_s": {"rev-vdW-DF2": [0.9, 3.0, 4.5], "r²SCAN+rVV10": [0.4, 2.6, 4.2], "optB88-vdW": [-0.1, 2.2, 3.8], "RPBE": [0.2, 2.4, 4.0], "range": [1.0, 0.8, 0.7], "range_without_RPBE": [1.0, 0.8, 0.7]}}, "backward": {"rev-vdW-DF2_zero_point_change_to_the_top_eV": -0.06, "rev-vdW-DF2_prefactor_over_the_top_at_300_°C_per_s": "6.8e+12", "log10_rate_constant_per_s": {"rev-vdW-DF2": [6.2, 7.3, 8.2], "r²SCAN+rVV10": [5.0, 6.4, 7.4], "optB88-vdW": [5.2, 6.5, 7.5], "RPBE": [5.6, 6.9, 7.8], "range": [1.2, 0.9, 0.8], "range_without_RPBE": [1.2, 0.9, 0.8]}}}, "in_rev-vdW-DF2": {"apart": {"CHNH*": "C to 1 Ni and 1 Si; N to 1 Si", "CNH*": "C to 1 Ni and 2 Si; N to 1 Ni", "H*": "H to 1 Si"}, "along_the_path": {"before": {"eV_against_the_top_on_the_structures_mesh": -0.8, "parting_C1–H2_Å": 1.11, "bonded": "C to 1 Ni and 2 Si; N to 1 Si"}, "top": {"eV_against_the_top_on_the_structures_mesh": 0.0, "parting_C1–H2_Å": 1.69, "bonded": "C to 1 Ni and 2 Si; H to 1 Ni; N to 1 Si"}, "after": {"eV_against_the_top_on_the_structures_mesh": -0.2, "parting_C1–H2_Å": 2.32, "bonded": "C to 1 Ni and 2 Si; H to 2 Ni; N to 1 Si"}}, "at_the_top": {"bonds_to_the_slab_Å": {"C1–Si(s)": [1.89, 2.16], "C1–Ni(s)": [1.98], "H2–Ni(s)": [1.59], "N3–Si(s)": [1.8]}, "own_bonds_Å": {"C1–N3": 1.39, "N3–H4": 1.03}, "bader_charge_e": -1.58, "bader_charges_e": {"C1": -0.54, "H2": -0.05, "N3": -1.35, "H4": 0.37}, "work_function_eV": {"clean": 5.01, "with_it": 4.87}, "d_band_centre_of_the_bonded_atoms_when_clean_eV": -1.77, "largest_move_of_a_slab_atom_Å": 0.28, "wavenumbers_cm-1": "946i 232 316 396 534 585 642 739 1118 1195 1461 3275", "structure_Å": "C1 0.00 0.00 0.76; H2 1.25 1.13 0.93; N3 -0.20 -1.14 1.53; H4 -1.15 -1.29 1.90; Si(s) 0.55 -2.00 0.13; Si(s) -1.47 0.92 0.01; Ni(s) 1.82 0.00 -0.03"}}, "run_times": ["a search for a fragment's poses with the learned potential PET-MAD (84 atoms): 154 s on 16 vCPUs (AMD EPYC).", "a search for a step's saddles with the learned potential PET-MAD (84 atoms): 1,060 s on 16 vCPUs (Intel Xeon).", "rev-vdW-DF2 search for a saddle and its ends in our DFT code, with the learned potential PET-MAD choosing the steps, 2 runs (84 atoms): 242 to 671 s each on 16 vCPUs (AMD EPYC).", "rev-vdW-DF2 relaxation of a slab in our DFT code (80 atoms): 40 s on 16 vCPUs (Intel Xeon).", "rev-vdW-DF2 single point on a slab in our DFT code, with a search for lower electronic states, 3 runs (80 to 84 atoms): 25 to 392 s each on 16 vCPUs (AMD EPYC, Intel Xeon).", "r²SCAN+rVV10 single point on a slab in our DFT code, with a search for lower electronic states, 2 runs (80 to 84 atoms): 243 to 250 s each on 16 vCPUs (Intel Xeon).", "optB88-vdW single point on a slab in our DFT code, with a search for lower electronic states, 2 runs (80 to 84 atoms): 48 to 67 s each on 16 vCPUs (AMD EPYC, Intel Xeon).", "RPBE single point on a slab in our DFT code, with a search for lower electronic states, 2 runs (80 to 84 atoms): 28 to 222 s each on 16 vCPUs (AMD EPYC, Intel Xeon).", "searches for saddles and their ends with a learned potential, and not DFT (84 atoms): 21 s on one shared H100.", "rev-vdW-DF2 force constants of an adsorbate by finite differences in our DFT code (84 atoms): 543 s on 16 vCPUs (Intel Xeon)."]}